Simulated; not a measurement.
{"material": "amorphous La₂O₃", "defect": "La vacancy", "method": "These results are calculated by density functional theory, in the hybrid HSE06 unless a key names another functional. The film is modelled by 6 periodic cells, with no surface, which were chosen from 9 for a low energy and a wide gap. First the learned potential PET-MAD-S 1.6 quenched them from the melt at about 400 K/ps, with springs to keep hot anions from pairing. r²SCAN then aged each by keeping whichever of over 100 local disturbances lowered it, and r²SCAN+rVV10 relaxed it to zero stress. Plain r²SCAN then relaxed its atoms once more. Each site is a random La atom of a cell. The film only relaxes about the defect, and isn't melted or annealed with it. The search can move the defect by a bond or more, and to another place at each charge. Our plane-wave PAW DFT code relaxed each charge at fixed volume and spin, first in r²SCAN (500 eV) from distorted starts and from the neighbouring charges' structures, and then in HSE06 (450 eV) from the best of those, at Γ. Spin–orbit coupling and zero-point motion are left out. Charged cells have Kumagai and Oba's correction, and vertical levels that of Gake et al., both in our own code, with the film's dielectric constants from perturbation theory in r²SCAN, at Γ in one to three of its cells.", "known_error": "In our tests, mostly on vacancies, H and main-group guests in oxides and nitrides, a site's thermodynamic level in HSE06 moved by 0.05 eV in VASP at the same structures (root mean square), by 0.2 in a cell four times as large, and by 0.2 with 60% more starts, which moved a mean of six sites by 0.1. Most hardly moved, and a few by 1 eV or more. Those starts moved HSE06's vertical levels by 0.4 eV, and formation energies in both HSE06 and r²SCAN by 0.2, apart from two sites in Si₃N₄. Where we compared them, HSE06's gaps of such cells lay from about 1.5 eV under measured ones (SiO₂ and AlN) to about 1 over (Nb₂O₅), so whether a level near an edge is in a real film's gap isn't settled.", "check_against_measurements": "In HSE06, eleven vertical levels in amorphous oxides were 0.9 eV from measured absorption, photoemission and detrapping energies (root mean square), which misses our bar of 0.6, though an absorption also has the attraction that these leave out. The error in a change was 1.2 eV, against 2.1 for predicting none. HSE06's thermodynamic levels in two silicate glasses failed against redox potentials in melts: under 80% of pairs were in order, and changes were worse than predicting none. A melt compensates each charge and these cells don't, and the errors follow the defect's charge, by about 1 eV for each unit.", "definitions": "A level is the Fermi level at which two relaxed charges are equal in energy, whatever barrier lies between them. A vertical level keeps the atoms of its first charge, and has no attraction between electron and hole. Each method's edges are its own highest filled and lowest empty levels of the same cell with nothing added. They can be tail states, and they and the film's own traps can lie on the miscoordinated atoms that a fast quench leaves. U is the level at which a charge gains an electron less that at which it loses one. It is given only at sites where every carrier is on or beside the defect, so its mean needn't be the difference of the mean levels. A carrier counts as spread if under about half of it lies in a sphere of 15 atoms' volume. So small a cell can't hold a shallow, hydrogen-like state. A state with no unpaired electron is spin-restricted. Each method has its own state of each charge, which is the lowest that it found, except that one with a spread carrier has to be 0.7 eV lower to count, and one with a carrier trapped elsewhere 0.5 eV. Charges that weren't tried can be lower, as the film itself can trap further carriers. A bond is any contact within 0.45 Å of the covalent radii's sum that no third atom bridges at over 80°. Formation energies have the Fermi level at the method's own valence edge, and exchange atoms with double hcp La. They leave out what the glass itself gained, where undoing the defect shows a gain. An atom's spin or share is that in its Voronoi cell.", "charges_tried": ["−1", "−2", "−3"], "site": "1 of 6", "place_angstrom": [11.43, 6.48, 1.63], "bonds_of_the_La_that_was_there_in_r2scan": "O at 2.31, O at 2.34, O at 2.39, O at 2.43, O at 2.46, O at 2.58 Å", "the_host_cells_atoms_by_number_of_bonds_in_r2scan": {"La": {"5": 2, "6": 22, "7": 17, "8": 1}, "O": {"3": 2, "4": 44, "5": 15, "6": 2}}, "structure_before_relaxing_made_from_the_r2scan_host": {"lattice_angstrom": [[12.027, 0.23, 0.23], [0.225, 12.414, -0.317], [0.245, -0.328, 12.133]], "positions_angstrom": {"La1": [8.21, 11.82, 6.51], "La2": [6.06, 0.1, 10.28], "La3": [2.31, 11.12, 9.7], "La4": [4.23, 10.18, 3.52], "La5": [5.82, 3.58, 11.82], "La6": [10.24, 11.91, 10.28], "La7": [8.06, 4.83, 2.61], "La8": [2.68, 5.59, 10.48], "La9": [1.64, 2.22, 10.28], "La10": [10.46, 7.85, 5.32], "La11": [8.44, 8.94, 8.68], "La12": [3.69, 0.41, 1.14], "La13": [8.68, 6.9, 11.78], "La14": [6.08, 7.59, 5.55], "La15": [1.89, 1.33, 4.78], "La16": [4.69, 2.47, 7.89], "La17": [1.86, 6.72, 3.96], "La18": [10.92, 2.04, 8.06], "La19": [7.89, 3.05, 5.91], "La20": [10.48, 9.98, 0.78], "La21": [12.02, 8.44, 9.94], "La22": [5.65, 0.74, 4.33], "La23": [10.21, 0.74, 4.25], "La24": [6.44, 10.21, 0.36], "La25": [6.69, 5.4, 8.74], "La26": [4.8, 11.11, 6.89], "La27": [12.77, 10.44, 3.64], "La28": [10.15, 3.08, 11.61], "La29": [5.02, 7.0, 1.94], "La30": [11.16, 4.2, 4.68], "La31": [8.05, 9.98, 3.64], "La32": [2.45, 8.18, 7.1], "La33": [12.13, 0.87, 1.32], "La34": [2.09, 3.74, 1.67], "La35": [10.75, 5.68, 8.29], "La36": [7.64, 1.15, 1.41], "La37": [1.79, 4.49, 6.97], "La38": [4.96, 8.41, 9.93], "La39": [-0.36, 10.62, 6.63], "La40": [4.68, 4.27, 4.52], "La41": [2.13, 8.89, 0.52], "O42": [6.67, 15.31, 3.55], "O43": [10.18, 0.83, 12.66], "O44": [6.18, 3.08, 9.66], "O45": [8.02, 11.68, 11.45], "O46": [12.71, 5.19, 3.24], "O47": [3.74, 9.72, 8.36], "O48": [10.08, 10.51, 5.04], "O49": [8.19, 8.41, 5.53], "O50": [3.61, -0.27, 5.23], "O51": [4.93, 5.98, 10.16], "O52": [11.24, 11.61, 2.31], "O53": [4.13, 9.05, 5.65], "O54": [0.99, 9.72, 8.24], "O55": [7.79, 3.27, 0.75], "O56": [0.81, 8.76, 5.38], "O57": [8.37, 9.17, 1.33], "O58": [9.26, 3.05, 3.93], "O59": [9.66, 4.15, 6.99], "O60": [2.84, 3.67, 8.86], "O61": [6.36, 1.2, 6.61], "O62": [0.34, 0.31, 9.21], "O63": [3.15, 6.08, 5.79], "O64": [12.26, -0.14, 5.5], "O65": [0.18, 1.83, 3.12], "O66": [6.65, 5.93, 0.74], "O67": [6.82, 10.91, 8.23], "O68": [5.76, 1.3, 12.34], "O69": [12.46, 2.97, 6.36], "O70": [11.65, 3.73, 9.54], "O71": [9.92, 6.11, 3.69], "O72": [10.47, 8.05, 7.76], "O73": [12.19, 3.25, 0.33], "O74": [6.25, 5.93, 3.83], "O75": [5.4, -0.7, 2.39], "O76": [9.75, 11.13, 8.1], "O77": [3.37, 2.08, 2.91], "O78": [2.57, 8.07, 10.4], "O79": [2.37, 11.26, 1.96], "O80": [3.37, 2.91, 5.96], "O81": [1.17, 6.3, 8.57], "O82": [11.95, 6.03, 6.03], "O83": [6.0, 8.74, 3.21], "O84": [3.52, 5.35, 2.78], "O85": [7.18, 8.46, 10.69], "O86": [1.92, 6.2, 12.65], "O87": [3.96, 0.41, 8.9], "O88": [8.23, 12.45, 3.33], "O89": [9.57, 5.42, 0.74], "O90": [2.79, 8.46, 2.81], "O91": [9.47, 1.61, 9.86], "O92": [2.41, 12.83, 11.41], "O93": [6.44, 10.93, 5.06], "O94": [6.06, 4.38, 6.74], "O95": [6.32, 7.57, 7.95], "O96": [8.83, 6.16, 9.56], "O97": [11.71, 8.67, 2.54], "O98": [3.4, 3.55, 11.76], "O99": [4.47, 8.76, 0.38], "O100": [9.95, 9.49, 10.46], "O101": [0.57, 10.22, 11.31], "O102": [11.13, 7.52, 11.95], "O103": [4.73, -1.43, 11.38], "O104": [9.4, 1.2, 6.42]}}, "gap_in_hse06_ev": 4.92, "gap_in_r2scan_ev": 3.86, "levels": [{"charges": "−1/−2", "above_valence_edge_in_hse06_ev": 2.39, "below_conduction_edge_in_hse06_ev": 2.53, "above_valence_edge_in_r2scan_ev": 1.58}, {"charges": "−2/−3", "above_valence_edge_in_hse06_ev": 1.11, "below_conduction_edge_in_hse06_ev": 3.81, "above_valence_edge_in_r2scan_ev": 0.42}, {"charges": "−1/−3", "above_valence_edge_in_hse06_ev": 1.75, "below_conduction_edge_in_hse06_ev": 3.17, "above_valence_edge_in_r2scan_ev": 1.0}], "vertical_levels": [{"from_charge": "−2", "to_charge": "−3", "above_valence_edge_in_hse06_ev": 2.82, "below_conduction_edge_in_hse06_ev": 2.11}], "u_by_charge_in_hse06_ev": {"−2": -1.28}, "states_in_hse06": [{"charge": "−1", "unpaired_electrons": 0, "carriers": "on or beside the defect", "lowest_of_the_charges_tried_at_fermi_levels": "below 1.75 eV", "formation_energy_in_r2scan_ev": 10.99, "correction_included_in_hse06_ev": 0.35, "new_bonds_between_anions": ["O86–O102 at 1.45 Å"], "other_minima": [{"uncorrected_energy_over_this_in_hse06_ev": 0.54, "unpaired_electrons": 0}], "unpaired_electrons_tried_in_either_method": [0, 2], "starts": {"HSE06": 2, "r²SCAN": 28}, "largest_force_ev_per_angstrom": 0.023, "relaxed_positions_of_atoms_that_moved_over_0.15_angstrom": {"La1": [8.25, 11.86, 6.68], "La6": [10.25, 11.91, 10.45], "La10": [10.42, 7.65, 5.24], "La11": [8.51, 8.77, 8.71], "La17": [1.62, 6.71, 3.66], "La20": [10.78, 9.35, 1.09], "La21": [12.31, 8.43, 9.99], "La28": [10.24, 3.13, 11.76], "La32": [2.51, 8.18, 6.95], "La33": [12.14, 0.63, 1.3], "La34": [1.89, 3.69, 1.64], "La38": [5.06, 8.5, 9.84], "La40": [4.56, 4.29, 4.42], "La41": [2.36, 9.18, 0.43], "O46": [12.66, 5.01, 3.34], "O48": [9.89, 10.82, 5.2], "O51": [4.9, 6.09, 9.98], "O52": [11.22, 11.33, 2.31], "O53": [4.27, 9.05, 5.6], "O57": [8.53, 9.13, 1.4], "O58": [9.23, 2.89, 3.89], "O59": [9.57, 4.05, 7.23], "O63": [2.96, 6.11, 5.62], "O65": [0.15, 1.57, 3.12], "O71": [9.46, 5.79, 4.27], "O73": [12.21, 3.04, 0.33], "O76": [9.77, 10.94, 8.35], "O78": [2.75, 8.2, 10.35], "O82": [11.81, 5.91, 6.11], "O84": [3.4, 5.4, 2.62], "O86": [1.9, 6.48, 12.65], "O91": [9.58, 1.51, 9.99], "O93": [6.57, 11.03, 5.12], "O95": [6.48, 7.59, 7.9], "O97": [11.6, 8.5, 3.17], "O99": [4.62, 8.77, 0.37], "O100": [10.24, 8.48, 10.96], "O102": [12.8, 7.37, 12.25]}}, {"charge": "−2", "unpaired_electrons": 1, "carriers": "on or beside the defect", "formation_energy_in_r2scan_ev": 12.57, "correction_included_in_hse06_ev": 0.69, "atoms_with_most_spin": [{"atom": "O102", "spin": 0.53, "from_where_the_vacancy_was_made_angstrom": 2.5, "bonds": "La at 2.40, La at 2.43, La at 2.46 Å"}, {"atom": "O100", "spin": 0.48, "from_where_the_vacancy_was_made_angstrom": 4.6, "bonds": "La at 2.41, La at 2.56, La at 2.60, La at 2.74 Å"}], "other_minima": [{"uncorrected_energy_over_this_in_hse06_ev": 0.34, "unpaired_electrons": 1, "carriers": "some trapped elsewhere in the film"}, {"uncorrected_energy_over_this_in_hse06_ev": 2.17, "unpaired_electrons": 1, "carriers": "some trapped elsewhere in the film"}], "unpaired_electrons_tried_in_either_method": [1], "starts": {"HSE06": 4, "r²SCAN": 17}, "largest_force_ev_per_angstrom": 0.03, "relaxed_positions_of_atoms_that_moved_over_0.15_angstrom": {"La1": [8.25, 11.94, 6.68], "La3": [2.48, 11.1, 9.74], "La5": [6.25, 3.68, 11.68], "La6": [10.21, 11.82, 10.39], "La7": [7.86, 4.73, 2.87], "La8": [3.02, 5.45, 10.29], "La10": [10.39, 7.67, 5.05], "La11": [8.55, 8.87, 8.51], "La12": [3.73, 0.69, 1.2], "La13": [8.54, 6.82, 11.57], "La15": [1.89, 1.29, 4.61], "La17": [1.69, 6.85, 3.82], "La18": [11.16, 1.82, 8.03], "La20": [10.65, 9.58, 1.04], "La21": [12.29, 8.31, 9.98], "La23": [10.18, 0.67, 4.38], "La25": [7.09, 5.29, 8.63], "La28": [10.1, 3.06, 11.34], "La30": [11.15, 4.15, 4.45], "La34": [2.0, 4.2, 1.41], "La36": [7.8, 1.2, 1.41], "La37": [1.66, 4.45, 6.88], "La38": [5.16, 8.3, 9.82], "La39": [-0.4, 10.29, 6.66], "La40": [4.46, 4.3, 4.46], "La41": [2.35, 8.65, 0.35], "O42": [6.58, 15.43, 3.58], "O44": [6.11, 2.63, 9.65], "O48": [9.86, 10.85, 5.16], "O50": [3.72, -0.17, 5.26], "O51": [5.29, 5.85, 10.16], "O55": [8.09, 3.38, 0.9], "O56": [0.98, 8.77, 5.38], "O57": [8.41, 9.37, 1.39], "O58": [9.2, 2.92, 4.0], "O59": [9.02, 4.55, 7.27], "O62": [0.51, 0.26, 9.29], "O63": [2.94, 6.11, 5.72], "O65": [-0.01, 1.78, 3.17], "O66": [6.81, 5.99, 1.01], "O68": [5.96, 1.42, 12.45], "O69": [12.31, 2.95, 6.26], "O70": [11.6, 3.66, 9.34], "O71": [9.53, 5.86, 3.93], "O72": [10.61, 8.26, 7.5], "O74": [6.1, 5.96, 3.94], "O76": [9.81, 11.06, 8.23], "O77": [3.2, 2.4, 2.82], "O78": [2.83, 7.87, 10.2], "O79": [2.35, 11.83, 2.37], "O80": [3.24, 2.92, 5.88], "O82": [11.73, 5.92, 5.99], "O84": [3.47, 5.59, 2.77], "O85": [7.31, 8.57, 10.67], "O86": [2.3, 6.09, 12.42], "O89": [8.02, 4.93, -1.43], "O90": [2.68, 8.71, 2.73], "O91": [9.6, 1.46, 9.82], "O93": [6.54, 11.05, 5.13], "O94": [5.94, 4.27, 6.8], "O96": [8.98, 6.74, 9.24], "O97": [11.52, 8.66, 3.03], "O98": [3.44, 3.45, 11.59], "O99": [4.67, 8.71, 0.28], "O100": [10.19, 9.27, 10.67], "O101": [0.87, 9.7, 11.5], "O102": [10.88, 7.3, 11.73], "O103": [4.7, -1.28, 11.5], "O104": [9.4, 1.35, 6.53]}}, {"charge": "−3", "unpaired_electrons": 0, "lowest_of_the_charges_tried_at_fermi_levels": "above 1.75 eV", "formation_energy_in_r2scan_ev": 12.99, "correction_included_in_hse06_ev": 1.2, "unpaired_electrons_tried_in_either_method": [0], "starts": {"HSE06": 2, "r²SCAN": 14}, "largest_force_ev_per_angstrom": 0.016, "relaxed_positions_of_atoms_that_moved_over_0.15_angstrom": {"La1": [8.23, 11.93, 6.63], "La3": [2.41, 10.99, 9.75], "La5": [6.28, 3.66, 11.65], "La7": [7.85, 4.73, 2.85], "La8": [3.0, 5.42, 10.28], "La9": [1.77, 2.08, 10.29], "La10": [10.38, 7.66, 5.01], "La11": [8.6, 8.96, 8.64], "La12": [3.74, 0.63, 1.18], "La13": [8.66, 6.79, 11.61], "La15": [1.89, 1.27, 4.61], "La17": [1.68, 6.81, 3.84], "La18": [11.14, 1.77, 8.03], "La20": [10.65, 9.46, 1.02], "La21": [12.08, 8.25, 10.04], "La25": [7.14, 5.33, 8.62], "La28": [10.14, 3.08, 11.33], "La30": [11.15, 4.13, 4.41], "La34": [2.05, 4.15, 1.41], "La35": [10.75, 5.73, 8.12], "La36": [7.81, 1.19, 1.39], "La37": [1.65, 4.39, 6.89], "La38": [5.17, 8.26, 9.82], "La39": [-0.41, 10.26, 6.66], "La40": [4.47, 4.31, 4.51], "La41": [2.34, 8.59, 0.33], "O42": [6.58, 15.43, 3.59], "O44": [6.13, 2.56, 9.65], "O48": [9.84, 10.83, 5.12], "O49": [8.21, 8.42, 5.3], "O51": [5.26, 5.81, 10.1], "O54": [1.05, 9.58, 8.34], "O55": [8.1, 3.38, 0.88], "O56": [0.99, 8.75, 5.38], "O58": [9.2, 2.9, 3.97], "O59": [9.0, 4.58, 7.22], "O60": [2.78, 3.58, 8.73], "O62": [0.47, 0.18, 9.3], "O63": [2.93, 6.06, 5.75], "O65": [0.0, 1.76, 3.16], "O66": [6.8, 5.96, 1.0], "O68": [5.96, 1.41, 12.46], "O69": [12.3, 2.92, 6.23], "O70": [11.64, 3.65, 9.27], "O71": [9.54, 5.83, 3.89], "O72": [10.58, 8.29, 7.44], "O73": [12.24, 3.18, 0.2], "O74": [6.1, 5.96, 3.95], "O77": [3.21, 2.34, 2.82], "O78": [2.85, 7.81, 10.2], "O79": [2.35, 11.79, 2.37], "O80": [3.24, 2.88, 5.89], "O82": [11.76, 5.91, 5.94], "O84": [3.47, 5.54, 2.81], "O86": [2.44, 6.02, 12.46], "O89": [8.02, 4.92, -1.46], "O90": [2.67, 8.67, 2.72], "O91": [9.62, 1.54, 9.81], "O92": [2.4, 12.68, 11.49], "O94": [5.95, 4.27, 6.82], "O95": [6.5, 7.55, 7.91], "O96": [9.11, 6.77, 9.28], "O97": [11.53, 8.62, 3.05], "O98": [3.44, 3.38, 11.57], "O99": [4.65, 8.69, 0.26], "O100": [10.15, 9.49, 10.44], "O101": [0.85, 9.65, 11.47], "O102": [10.94, 7.17, 11.9], "O103": [4.73, -1.31, 11.51], "O104": [9.39, 1.35, 6.5]}}]}